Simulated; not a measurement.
{"formula": "La2NiSiN", "space_group": "P2_1/m", "property": "electric field gradients and quadrupole couplings", "method": {"name": "r²SCAN", "program": "our DFT code", "known_error": "In our tests on 74 crystals, 83 quadrupole couplings of various elements lay typically 10% from the measured ones, and within 25% four times in five, though small ones can be far off."}, "notes": ["The gradients are for atoms at rest. Vzz is the tensor's principal value of largest size. A coupling is the size of eQVzz/h, for the isotope's tabulated quadrupole moment Q (Stone, IAEA, INDC(NDS)-0833, 2021). A site's number counts its element's sites in the structure's order.", "The gradient at Ni is less sure than the known error says. In our repeats of gradients over 0.3 × 10²¹ V/m² that passed our other checks, our DFT code's and VASP's sizes differed by over a quarter at 17 of 48 sites of Ni and 12 of 44 of Ir, against 4% of all others."], "caution": "Some of these results are doubtful; see the notes after them.", "structure": {"cell": {"a": 6.547, "b": 3.891, "c": 8.52, "beta": 108.33}, "sites": [["La", "2e", 0.2095, 0.25, 0.3867], ["La", "2e", 0.2201, 0.25, 0.9635], ["Ni", "2e", 0.5313, 0.25, 0.7549], ["Si", "2e", 0.6721, 0.25, 0.3031], ["N", "2e", 0.8354, 0.25, 0.8351]], "relaxed_in": "r²SCAN", "starting_structure": "a calculated one from the Alexandria database"}, "values": {"sites": {"La1": {"Vzz_1e21_V_per_m2": 9.68, "asymmetry": 0.17, "isotope": "139La", "quadrupole_coupling_size_MHz": 48.2, "highest_NQR_line_MHz": 10.3}, "La2": {"Vzz_1e21_V_per_m2": 3.78, "asymmetry": 0.65, "isotope": "139La", "quadrupole_coupling_size_MHz": 18.8, "highest_NQR_line_MHz": 3.86}, "Ni": {"Vzz_1e21_V_per_m2": -3.2, "asymmetry": 0.58, "isotope": "61Ni", "quadrupole_coupling_size_MHz": 12.5, "highest_NQR_line_MHz": 6.62}, "Si": {"Vzz_1e21_V_per_m2": -1.94, "asymmetry": 0.05}, "N": {"Vzz_1e21_V_per_m2": -0.5, "asymmetry": 0.81, "Vzz_axis": "at 73° to its shortest bond (to Ni)", "isotope": "14N", "quadrupole_coupling_size_MHz": 0.245, "highest_NQR_line_MHz": 0.233}}}, "ground_state": {"method": "r²SCAN", "program": "our DFT code", "energy_above_hull_meV_per_atom": 92, "magnetic_order": "none"}, "notes_on_the_results": {"notes": ["By Löwdin's projections, N's p orbital along the axis of Vzz holds 1.41 electrons, and the two across it 1.38 each on average. These counts move charge from anions to cations, so they compare only between sites with like neighbours, and to about 0.03 electron. In our tests an imbalance of under 0.2 electron followed the gradient poorly.", "At La1, La2, Ni and Si, a coarser mesh of k-points may change the gradient by up to a quarter, or by 0.04 × 10²¹ V/m² where it is small.", "Where the asymmetry is near 1, Vzz's sign and axis say little."]}, "run_times": {"this_property": ["Our DFT code, r²SCAN single point with electric field gradients, 2 runs (10 atoms): 35 s (968 k-points) and 64 s (1,890 k-points) on 16 vCPUs (Intel Xeon).", "Our DFT code, r²SCAN single point (10 atoms, 432 k-points): 24 s on 16 vCPUs (Intel Xeon).", "Together these used 33 vCPU-minutes."]}}